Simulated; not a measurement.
{"what": "The passage of one Pd atom through monolayer GaS with no defect.", "series": ["Metals through monolayer GaS with no defect (the metal changes)", "Pd through openings in monolayer GaS (the opening changes)", "Pd through sheets with no defect (the sheet changes)"], "method": "Plane-wave PAW DFT in our DFT code, with a smooth cutoff about 390 eV, Gaussian smearing of 0.01 eV, a dipole correction and a search for lower electronic states at each minimum and top. Structures, and every value that names no other method, are from r²SCAN+rVV10 on Γ alone, at its own lattice constant. The values of HSE06+rVV10, rev-vdW-DF2, RPBE are single points at those structures, and not their own minima or saddles. HSE06's rVV10 has our DFT code's own fitted damping. RPBE has no dispersion. Each value under energies includes the change that r²SCAN+rVV10 gave on a Γ-centred 3×3 k-mesh. The periodic cell is neutral, with one guest, and the sheet free-standing, with no substrate, metal film or field. Energies are static, with no zero-point or thermal terms, and with collinear spin and no spin–orbit coupling.", "search": "The learned potential PET-MAD-S 1.6 proposed the structures: it dropped the atom on up to ten spots of each face (or of one, where they're alike) and put it at 16 random places in the sheet, all within 2.7 Å of the cell's middle, and relaxed 3 ways through, of which 1 had its minima relaxed in DFT. The minima and tops given here were then relaxed in r²SCAN+rVV10, with every atom free and the cell fixed, the tops by a climbing elastic band. The atom was also dropped on any of the usual sites that those lacked in r²SCAN+rVV10 itself. The path is the lowest over all those hops, which may be joined through copies by symmetry. Hops that looked far lower than the highest weren't climbed. No path was tried on which the atom stays behind in place of one of the sheet's, so a lower route may exist.", "lab_check": "The barriers are unchecked, as we found no measured one for a metal's passage through a known opening. Against related measurements, mostly on supported sheets or bulk crystals, r²SCAN+rVV10 missed two of our marks. Taking a top under the free atom's energy plus 0.3 eV as passable, it gave 4 of 5 reported outcomes (3 of them inferred with DFT's help), but not the only one that was blocked, Au at bilayer silica. For K on graphene it gave a binding 46% (0.46 eV) stronger, and a height just over 7% lower, than those on graphite, against marks of 25% and 7%. It met our marks on 6 bond lengths in graphene's holes (1.2% off on average; 4 are EXAFS fits of N-doped carbon powders) and on adatoms' sites and magnetism (5 of 6 right, but not Co's site).", "known_errors": "The search can miss a lower path or minimum. A second one, with other random starts and twice the effort, moved 5 of 58 random cases' barriers by over 0.1 eV: one down by 0.4 eV (53%), and four up by 8 to 14%. Another learned potential led DFT to a barrier over 0.1 eV lower in 2 of 27 (by 4 to 5%), and to such a deeper minimum in 1 of 28 (by 7% of its binding). Cells about twice as large moved 10 barriers by 0.05 eV on average (1.5% of their mean, but 45% of the smallest), and their binding energies by up to 7%, though the cases that depend most on the k-mesh weren't among them. In 4 cases VASP, on the same structures, differed by up to 0.02 eV in the barrier (at most 8%) and up to 0.13 eV in the binding energy (29% of that one).", "definitions": "A minimum counts if the guest has pulled none of the sheet's atoms from its place, or else only where no other was found. A landing is the lowest such one that an atom dropped from that side relaxed into, which can lie within the sheet, or at which the proposed paths stopped at over 2.8 Å from the middle on that side, if the way from there has the same top. A barrier is the path's top over that landing, so it leaves out the energy to get away again afterwards. The binding energy is the free atom's and the empty sheet's, less that of the deepest minimum that counts, which needn't lie on the path. A height is over the sheet's middle plane, as that lies about the atom. The solid metal is fcc Pd. An atom is out of its place if it has lost over half of its bonds or, except at a landing, if the guest has taken its site. Such exchanges weren't searched for, and can lie much deeper.", "empty_sheet": {"cell": "Ga32S32", "unstrained_lattice_constant_A": 3.577, "faces_are_alike": true, "widest_straight_channel_radius_to_the_nuclei_A": 2.06, "cell_moment_muB": {"r²SCAN+rVV10": 0.0, "HSE06+rVV10": 0.0, "rev-vdW-DF2": 0.0, "RPBE": 0.0}, "highest_filled_and_lowest_empty_level_from_the_upper_vacuum_eV": {"r²SCAN+rVV10": [-6.58, -3.68], "HSE06+rVV10": [-6.94, -3.62]}}, "free_atom_moment_muB": {"r²SCAN+rVV10": 0.0, "HSE06+rVV10": 0.0, "rev-vdW-DF2": 0.0, "RPBE": 0.0}, "outcome": "A trap lies on the path, out of which the atom has to climb about 1.1 eV in r²SCAN+rVV10, more than the barrier from above.", "energies": {"barrier_from_above_eV": {"r²SCAN+rVV10": 0.42, "HSE06+rVV10": 0.49, "rev-vdW-DF2": 0.48, "RPBE": 0.73}, "binding_energy_eV": {"r²SCAN+rVV10": 3.37, "HSE06+rVV10": 2.94, "rev-vdW-DF2": 2.98, "RPBE": 2.04}, "top_over_the_free_atom_eV": {"r²SCAN+rVV10": -1.84, "HSE06+rVV10": -1.38, "rev-vdW-DF2": -1.48, "RPBE": -0.46}, "top_over_the_deepest_minimum_eV": {"r²SCAN+rVV10": 1.52, "HSE06+rVV10": 1.55, "rev-vdW-DF2": 1.5, "RPBE": 1.58}, "deepest_minimum_over_the_solid_metal_eV": {"r²SCAN+rVV10": 1.07}, "top_over_the_solid_metal_eV": {"r²SCAN+rVV10": 2.6}}, "agreement": {"barrier_from_above": "The 4 functionals span 0.31 eV (74% of r²SCAN+rVV10's value), and agree on the sign.", "binding_energy": "The 4 functionals span 1.33 eV (39% of r²SCAN+rVV10's value), and agree on the sign.", "top_over_the_free_atom": "The 4 functionals span 1.38 eV (75% of r²SCAN+rVV10's value), and agree on the sign."}, "landing_from_above": {"height_A": 3.49, "nearest_neighbours_A": {"S": [2.32, 2.32], "Ga": [2.42]}, "guest_hirshfeld_moment_muB": 0.0, "guest_bader_charge_e": 0.07, "largest_move_of_a_sheet_atom_A": 0.18, "cell_moment_muB": {"r²SCAN+rVV10": 0.0, "HSE06+rVV10": 0.0, "rev-vdW-DF2": 0.0, "RPBE": 0.0}, "highest_filled_and_lowest_empty_level_from_the_upper_vacuum_eV": {"r²SCAN+rVV10": [-5.61, -3.57], "HSE06+rVV10": [-6.17, -3.51]}}, "deepest_minimum": {"height_A": -0.0, "nearest_neighbours_A": {"S": [2.48, 2.48], "Ga": [2.51, 2.51, 2.51, 2.51, 2.51, 2.51]}, "guest_hirshfeld_moment_muB": 0.0, "guest_bader_charge_e": -0.44, "largest_move_of_a_sheet_atom_A": 0.19, "cell_moment_muB": {"r²SCAN+rVV10": 0.0, "HSE06+rVV10": 0.0, "rev-vdW-DF2": 0.0, "RPBE": 0.0}, "highest_filled_and_lowest_empty_level_from_the_upper_vacuum_eV": {"r²SCAN+rVV10": [-5.54, -3.66], "HSE06+rVV10": [-5.82, -3.59]}}, "top_of_the_path": {"height_A": 1.06, "nearest_neighbours_A": {"Ga": [2.36, 2.36, 2.36], "S": [2.52, 2.52, 2.52]}, "guest_hirshfeld_moment_muB": 0.0, "guest_bader_charge_e": -0.16, "largest_move_of_a_sheet_atom_A": 0.29, "cell_moment_muB": {"r²SCAN+rVV10": 0.0, "HSE06+rVV10": 0.0, "rev-vdW-DF2": 0.0, "RPBE": 0.0}, "highest_filled_and_lowest_empty_level_from_the_upper_vacuum_eV": {"r²SCAN+rVV10": [-6.03, -3.91], "HSE06+rVV10": [-6.42, -3.82]}, "energy_of_bending_the_sheet_alone_eV": 1.07}, "path": {"about": "From above to below, in r²SCAN+rVV10, without the finer mesh. Energies count from the landing from above, and the images' include the smearing's entropy.", "steps": [{"minimum_eV": 0.0, "height_A": 3.49, "nearest_neighbours_A": {"S": [2.32, 2.32], "Ga": [2.42]}}, {"hop": "climbed", "top_eV": 0.42, "images_height_A": [3.49, 2.92, 2.58, 2.4, 1.8, 1.06, 0.32, -0.0], "images_eV": [0.0, -0.01, 0.01, 0.11, 0.29, 0.42, -0.31, -0.72], "images_cell_moment_muB": [0, 0, 0, 0, 0, 0, 0, 0]}, {"minimum_eV": -0.72, "height_A": -0.0, "nearest_neighbours_A": {"Ga": [2.46, 2.46, 2.46, 2.46, 2.46, 2.46]}}, {"hop": "a copy of another by symmetry", "top_eV": 0.42, "images_height_A": [0.0, -0.32, -1.06, -1.8, -2.4, -2.58, -2.92, -3.49], "images_eV": [-0.72, -0.31, 0.42, 0.29, 0.11, 0.01, -0.01, 0.0], "images_cell_moment_muB": [0, 0, 0, 0, 0, 0, 0, 0]}, {"minimum_eV": 0.0, "height_A": -3.49, "nearest_neighbours_A": {"S": [2.32, 2.32], "Ga": [2.42]}}]}, "structures": {"about": "Cartesian positions in Å, from r²SCAN+rVV10, of the guest and of 24 of the sheet's atoms about its way.", "cell": [[14.308, 0.0, 0.0], [-7.154, 12.391, 0.0], [0.0, 0.0, 19.0]], "empty": ["Ga 0.00 2.07 1.22", "Ga 0.00 2.07 -1.22", "S 1.79 1.03 2.29", "S 1.79 1.03 -2.29", "S 0.00 4.13 2.29", "S 0.00 4.13 -2.29", "Ga 1.79 -1.03 1.22", "Ga 1.79 -1.03 -1.22", "S 3.58 -2.07 2.29", "S 3.58 -2.07 -2.29", "Ga 3.58 2.07 1.22", "Ga 3.58 2.07 -1.22", "S -3.58 -2.07 2.29", "S -3.58 -2.07 -2.29", "Ga -3.58 2.07 1.22", "Ga -3.58 2.07 -1.22", "S -1.79 1.03 2.29", "S -1.79 1.03 -2.29", "Ga 0.00 -4.13 1.22", "Ga 0.00 -4.13 -1.22", "Ga -1.79 -1.03 1.22", "Ga -1.79 -1.03 -1.22", "S 0.00 -2.07 2.29", "S 0.00 -2.06 -2.29"], "landing_from_above": ["Pd 1.01 -0.58 3.52", "Ga -0.01 2.11 1.21", "Ga -0.01 2.08 -1.22", "S 1.82 1.21 2.29", "S 1.79 1.03 -2.25", "S -0.01 4.16 2.29", "S 0.00 4.14 -2.31", "Ga 1.80 -1.04 1.27", "Ga 1.77 -1.02 -1.16", "S 3.62 -2.09 2.29", "S 3.55 -2.05 -2.24", "Ga 3.65 2.12 1.22", "Ga 3.60 2.08 -1.22", "S -3.61 -2.07 2.29", "S -3.59 -2.07 -2.31", "Ga -3.56 2.05 1.22", "Ga -3.57 2.06 -1.22", "S -1.76 1.02 2.29", "S -1.78 1.03 -2.30", "Ga -0.01 -4.22 1.22", "Ga 0.00 -4.15 -1.22", "Ga -1.83 -1.05 1.21", "Ga -1.81 -1.03 -1.22", "S -0.14 -2.18 2.29", "S 0.00 -2.07 -2.25"], "deepest_minimum": ["Pd 0.00 -2.06 0.00", "Ga 0.00 2.05 1.22", "Ga 0.00 2.05 -1.22", "S 1.79 1.06 2.34", "S 1.79 1.06 -2.34", "S 0.00 4.13 2.28", "S 0.00 4.13 -2.28", "Ga 1.87 -0.99 1.29", "Ga 1.87 -0.99 -1.28", "S 3.60 -2.08 2.34", "S 3.60 -2.08 -2.34", "Ga 3.57 2.07 1.22", "Ga 3.57 2.07 -1.22", "S -3.60 -2.08 2.34", "S -3.61 -2.08 -2.34", "Ga -3.57 2.07 1.22", "Ga -3.57 2.07 -1.22", "S -1.79 1.06 2.34", "S -1.79 1.06 -2.34", "Ga 0.00 -4.22 1.28", "Ga 0.00 -4.22 -1.29", "Ga -1.87 -0.99 1.28", "Ga -1.87 -0.99 -1.29", "S 0.00 -2.06 2.48", "S 0.00 -2.06 -2.48"], "top_of_the_path": ["Pd 0.00 0.00 1.10", "Ga 0.00 2.35 1.26", "Ga 0.00 2.12 -1.20", "S 1.89 1.09 2.35", "S 1.78 1.03 -2.24", "S 0.00 4.26 2.42", "S 0.00 4.15 -2.37", "Ga 2.04 -1.17 1.26", "Ga 1.83 -1.06 -1.20", "S 3.69 -2.13 2.42", "S 3.59 -2.07 -2.36", "Ga 3.60 2.08 1.21", "Ga 3.59 2.07 -1.22", "S -3.69 -2.13 2.42", "S -3.59 -2.07 -2.36", "Ga -3.60 2.08 1.21", "Ga -3.59 2.07 -1.22", "S -1.89 1.09 2.34", "S -1.78 1.03 -2.24", "Ga 0.00 -4.16 1.21", "Ga 0.00 -4.14 -1.22", "Ga -2.04 -1.17 1.26", "Ga -1.83 -1.06 -1.20", "S 0.00 -2.18 2.34", "S 0.00 -2.05 -2.24"]}, "run_times": ["relaxation with r²SCAN+rVV10 in our DFT code (4 atoms): 8 s on 8 vCPUs (AMD EPYC).", "starting structures, relaxed by the learned potential PET-MAD-S 1.6 (64 atoms): 28 s on 4 vCPUs (AMD EPYC).", "r²SCAN+rVV10 relaxations in our DFT code, with searches for lower electronic states, 10 runs (64 to 65 atoms): 24 to 235 s each on 16 vCPUs (AMD EPYC, Intel Xeon).", "a search for resting places and paths, by the learned potential PET-MAD-S 1.6 (65 atoms): 508 s on 8 vCPUs (AMD EPYC).", "r²SCAN+rVV10 climbing elastic band in our DFT code, with a search for lower electronic states at its top, 3 runs (65 atoms): 184 to 348 s each on 16 vCPUs (AMD EPYC, Intel Xeon).", "single points in our DFT code, with searches for lower electronic states, by r²SCAN+rVV10, rev-vdW-DF2, RPBE, 5 runs (1 to 65 atoms): 144 to 542 s each on 16 vCPUs (AMD EPYC, Intel Xeon).", "HSE06+rVV10 single point in our DFT code, started from r²SCAN+rVV10's, with searches for lower electronic states, 5 runs (1 to 65 atoms): 19 to 43 s each on one H200.", "single points in our DFT code, with searches for lower electronic states, by r²SCAN+rVV10 (64 atoms): 34 s on 16 vCPUs (AMD EPYC).", "r²SCAN+rVV10 relaxation of the solid metal in our DFT code (1 atoms): 17 s on 8 vCPUs (AMD EPYC)."]}